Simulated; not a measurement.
{"formula": "Pr2Sn2O7", "space_group": "Fd-3m", "property": "dielectric response", "method": {"name": "r²SCAN perturbation theory, at 0 K", "program": "our DFT code", "known_error": "In our tests against measurements, in r²SCAN, electronic permittivities of main-group and closed-shell compounds were typically 4% too high (65 crystals), and static ones under 20 were 4% off (85, mostly measured at room temperature); in oxides with 4f in the core, three electronic ones were within 7% and four static ones under 30 were 1 to 22% off."}, "notes": ["The indices and the reflectance, at normal incidence, hold well below the gap and above the vibrations, and the polarisability is by Clausius and Mossotti's relation.", "Tensors have x along a and y in the plane of a and b, and a Born tensor is that of the atom at its site's listed position, with a row for each direction of the field. An element's sites are numbered in the structure's order.", "The listed frequencies are harmonic, at Γ and transverse, with each degenerate set given once. Stability away from Γ wasn't calculated.", "The values leave out spin–orbit coupling.", "The remaining notes are on the crystal's structure and ground state.", "Pr is calculated as trivalent, with its 4f electrons held in the core, so their moment and levels are left out. Its PAW file is pslibrary's, regenerated with an added f projector that was set by agreement with VASP.", "Pr's filled 4f level can really lie above the anions' bands, and narrow the gap greatly.", "The gap in r²SCAN is usually too narrow, unless a real 4f level lies inside it.", "The ground state's values with spin–orbit coupling are our DFT code's without it, plus the changes that VASP finds in r²SCAN, since our DFT code can't add it with our PAW files that hold 4f electrons in the core."], "values": {"static_permittivity": 16.8, "electronic_permittivity": 4.18, "ionic_permittivity": 12.6, "refractive_index": 2.05, "principal_refractive_indices": [2.045, 2.045, 2.045], "birefringence": 0.0, "reflectance_below_the_gap": 0.118, "electronic_polarisability_Å3_per_formula_unit": 18.7, "static_permittivity_tensor": [[16.8, 0, 0], [0, 16.8, 0], [0, 0, 16.8]], "electronic_permittivity_tensor": [[4.18, 0, 0], [0, 4.18, 0], [0, 0, 4.18]], "born_charges_e": [{"site": "Pr", "mean": 4.09, "tensor": [[4.09, 0.16, 0.16], [0.16, 4.09, 0.16], [0.16, 0.16, 4.09]]}, {"site": "Sn", "mean": 4.2, "tensor": [[4.2, -0.21, -0.21], [-0.21, 4.2, -0.21], [-0.21, -0.21, 4.2]]}, {"site": "O1", "mean": -2.81}, {"site": "O2", "mean": -2.3, "tensor": [[-2.21, 0, 0], [0, -2.34, -0.32], [0, -0.32, -2.34]]}], "infrared_active_frequencies_cm-1": [107, 142, 207, 319, 356, 412, 576], "permittivity_that_each_adds": [2.19, 1.43, 3.62, 0.37, 4.43, 0.01, 0.53], "other_optical_frequencies_cm-1": [64, 100, 158, 193, 252, 252, 281, 281, 308, 343, 384, 416, 454, 486, 504, 547, 648, 697], "highest_polar_longitudinal_frequency_cm-1": 659}, "structure": {"origin_choice": 2, "cell": {"a": 10.671}, "sites": [["Pr", "16c", 0, 0, 0], ["Sn", "16d", 0.5, 0.5, 0.5], ["O", "8a", 0.125, 0.125, 0.125], ["O", "48f", 0.4187, 0.125, 0.125]], "relaxed_in": "r²SCAN", "starting_structure": "a calculated one from the Materials Project"}, "ground_state": {"method": "r²SCAN", "program": "our DFT code", "energy_above_hull_meV_per_atom": 0, "magnetic_order_without_4f_moments": "none"}, "notes_on_the_results": {"notes": ["Of the 12.6 that the ions add to the mean permittivity, 4.43 comes from the vibration at 356 cm⁻¹ (kinetic energy 70% O and 23% Sn), 3.62 from that at 207 cm⁻¹ (60% Sn and 33% O) and 2.19 from that at 107 cm⁻¹ (47% Sn and 44% Pr). The polar vibrations' mean frequency, weighted by what each adds and taken over inverse squares, is 181 cm⁻¹.", "The lowest optical vibration's kinetic energy is 98% Pr, and the highest one's 100% O.", "The structure's symmetry forbids piezoelectricity."]}, "run_times": {"this_property": ["Our DFT code, r²SCAN DFPT Γ-point phonons, permittivity and Born charges with their ground state (22 atoms, 3×3×3 k-mesh, 4×4×4 k-mesh for the field's response in a reduced basis): 4.3 min on 16 vCPUs (AMD EPYC)."]}}